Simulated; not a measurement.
{"formula": "SrTcF6", "space_group": "R-3", "property": "electric field gradients and quadrupole couplings", "method": {"name": "r²SCAN", "program": "dft", "known_error": "In our tests on 74 crystals, none a known magnet or with a U, 83 quadrupole couplings lay typically 10% from the measured ones, but small ones can be far off, and in four salts with nearly degenerate d orbitals Fe's Mössbauer splittings were mostly 1.6 to 3 times too large."}, "notes": ["The gradients are for atoms at rest. Vzz is the tensor's principal value of largest size. A coupling is the size of eQVzz/h, for the isotope's tabulated quadrupole moment Q (Stone, IAEA, INDC(NDS)-0833, 2021).", "The gradients are those of the magnetic state, whose order, uneven filling of the orbitals or slight distortion can give a site a gradient or an asymmetry that the structure's symmetry forbids. Where it makes a site's atoms differ, the largest is given. An NQR line leaves out the hyperfine field of that order, which would split it.", "The remaining notes are on the crystal's structure and ground state.", "r²SCAN can choose the wrong magnetic order, or give one to a crystal that really has none."], "caution": "The crystal's structure or ground state is in some doubt; see the notes after the results.", "values": {"sites": {"Sr": {"Vzz_1e21_V_per_m2": 2.9, "asymmetry": 0.0, "Vzz_axis": "along c", "isotope": "87Sr", "quadrupole_coupling_size_MHz": 21.4, "highest_NQR_line_MHz": 3.57}, "Tc": {"Vzz_1e21_V_per_m2": -3.57, "asymmetry": 0.0, "isotope": "99Tc", "quadrupole_coupling_size_MHz": 11.1, "highest_NQR_line_MHz": 1.85}, "F": {"Vzz_1e21_V_per_m2": 10.4, "asymmetry": 0.39}}}, "structure": {"cell": {"a": 7.131, "c": 7.048}, "sites": [["Sr", "3a", 0, 0, 0], ["Tc", "3b", 0, 0, 0.5], ["F", "18f", 0.0689, 0.2375, 0.6729]], "relaxed_in": "r²SCAN", "starting_structure": "a guess, made by putting other elements into another crystal's structure, and relaxing or resizing it with learned potentials"}, "ground_state": {"method": "r²SCAN", "program": "dft", "energy_above_hull_meV_per_atom": 0, "magnetic_order": "ferromagnetic", "kind_of_order_is_decided_in_this_method": false}, "notes_on_the_results": {"notes": ["The remaining notes are on the crystal's structure and ground state.", "The magnetic order is undecided, since the lowest states are too close to rank with confidence.", "The gap depends on the order: in r²SCAN and on the same k-points, another state, with opposed spins and no net moment, has a gap that is 0.18 eV wider.", "Without a U, the gap in r²SCAN of a compound with moments on an open d shell can be several times too narrow."]}, "run_times": {"this_property": ["r²SCAN single point with electric field gradients (8 atoms, 432 k-points, spin-polarised): 25 s on 4 vCPUs (Intel Xeon)."]}}